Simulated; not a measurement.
{"property": "core-level binding energies and their shifts (XPS)", "surface": "Ir(111), with a quarter layer of O in fcc hollows (2×2)", "species": "RuCp2 (bis(cyclopentadienyl)ruthenium), adsorbed whole. 1 of its C is bonded to 1 Ir of the surface. Within the adsorbate 1 Ru–H bond formed.", "structure_from": "r²SCAN+rVV10 in our DFT code relaxed it, after a search with a learned potential. It's the lowest structure found in which the adsorbate stays whole, and its reactions, which may lead lower, weren't searched for. In that functional it lies at -1.25 eV from the clean slab and the free adsorbate.", "series": ["Core levels after adsorption of compounds of Ru on Ir(111), with a quarter layer of O in fcc hollows (2×2), changing the ligands", "Core levels after adsorption of the compounds MCp2 on Ir(111), with a quarter layer of O in fcc hollows (2×2), changing the central atom M", "Core levels after adsorption of RuCp2 on metals with adsorbed O, changing the metal, with its usual cover of O"], "slab": "The slab was cut from the bulk crystal, with 4 atomic layers. The lowest 2 are held at the bulk's places. Here its cell has 64 Ir, 4 O, Ru, 10 C and 10 H in all, on 1.02 nm², which makes 0.98 of the added species per nm².", "definition": "A binding energy is the energy that takes one electron out of that atom's core shell, with the other electrons relaxed and the nuclei held, as in the main line of an X-ray photoelectron spectrum (XPS). It counts from the Fermi level. For a shift from a gas, the clean face's work function is added. A shift is this line less the other, so that a positive one is a higher binding energy. Its initial-state part is the change in the depth of the shell's Kohn–Sham level without a hole, and its final-state part is the rest, which is negative where the hole is better screened. Satellites, multiplets and vibrations are left out.", "method": "Plane-wave PAW DFT in VASP 6.6.1, in r²SCAN, RPBE and PBEsol, all on that one structure, with a cutoff of 450 eV, real-space projectors, Gaussian smearing of 0.15 eV, a shifted 3×3 mesh, and the Coulomb kernel cut off across the vacuum. The PAW files are Ir, O, Ru, C and H. Each energy is the difference of two self-consistent total energies, with and without the hole (ΔSCF). The hole is spherical and has no spin, and the rest of the core is frozen. The runs have no spin. The electron goes to the Fermi level. Our own classical correction, for a charge and its mirror image with the calculated dipole, takes out the repulsion of the hole's periodic images. Charges are Bader's, from critic2, and count the hole's own. They're only a rough guide to a shift, since a hole makes its atom's basin swell, and the border between two atoms of one element moves easily. So a species' gain of Bader electrons overstates what the hole draws from the slab, most of all where its atom is bonded to the surface. A bond here is a distance within about 0.4 Å of the sum of two covalent radii.", "scale": "The calculation gives only differences, so each functional is made to match one measured line of each element, which no shift depends on: Ru 3d5/2 at 280 eV from the Fermi level in ruthenium (as given by the X-Ray Data Booklet); C 1s at 290.84 eV in CH4 gas (as given by Wang and Chong, 2025); Ir 4f7/2 at 60.8 eV from the Fermi level in iridium (as given by the X-Ray Data Booklet).", "known_errors": "Our lab check was on faces of metals, clean and with atoms or small molecules. r²SCAN missed 19 measured shifts of the substrate's own top atoms by 0.07 eV on average, or 20% of their mean size (RPBE by 0.06 eV and PBEsol by 0.06 eV), and by 0.1 at most, and had the right sign in 15 of the 15 of 0.2 eV or more. It missed 34 binding energies by 0.20 eV on average, or 0.05% (RPBE by 0.26 eV and PBEsol by 0.27 eV), and by 0.7 at most. In a change of those from one species or surface to another it missed by 0.29 eV, or 23% of the changes' mean size. That met our own marks. It had no case like this one, with such a species on this sort of substrate, so these values' errors may be larger. A transition metal's own line in a compound is less sure: r²SCAN missed 6 measured shifts of Ti, Cr, Fe and Co between gases by 0.45 eV on average, or 18% (HSE06 by 0.30 eV). The scale of Ru is set in a metallic crystal, and carries over to other materials less well. On such scales r²SCAN's binding energies of gases were off from measurements by -0.1 to +0.1 eV for Sn, -1.2 to -0.3 eV for Ti, -1.1 to -0.3 eV for Cr, +0.3 to +0.4 eV for Fe and +0.2 to +0.9 eV for Co (at most 0.3%), and no other element was tested. A distance between such a line and another element's has that error too, and shifts between like compounds should be surer. On the molecules by which we chose the PAW files, r²SCAN's shifts differed on average from those of all-electron PySCF, whose whole core relaxes, by 0.34 eV for Ru (5%; 3 molecules; 0.07 eV in the final-state part alone) and 0.05 eV for C (1%; 10 molecules; 0.03 eV in the final-state part alone). No all-electron calculation has tested the frozen core of Ir. In tests on Al, Cu or Ru, a line moved by 0.02 eV on average and 0.07 at most with the holes twice as far apart, at the same coverage (6 holes, in PBEsol); by 0.01 eV on average and 0.02 at most with a finer k-mesh (6 holes, in PBEsol); by 0.04 eV on average and 0.14 at most with a cutoff of 600 eV and exact projectors (6 holes, in r²SCAN). At the top of a tall species the holes' distance moved one by 0.11 eV. No thicker slab of a metal was tested. No shift of a surface species from a free molecule was checked against measurements, and such a one also has the error of the face's vacuum level. The lines are for this coverage, and include the field of the species in the other cells. In three PBEsol tests outside metals, a quarter of the coverage moved a line by 0.14 to 0.37 eV, or 14 to 27% of the species' change to the vacuum level. A line also depends on its structure: bonds 0.02 Å shorter moved one molecule's Hf 4f by 0.22 eV.", "doubts_on_the_structure": ["It counts as whole, but has 1 C–H bond stretched by over 18%, and so has gone part of the way to a reaction."], "substrate": {"about": "Its own lines are of a hole in a supercell of 64 atoms of the bulk crystal, at the slab's calculated lattice. The scales' crystals have lattices of their own, so even a pure metal's line can differ a little from the one that sets its scale.", "binding_energy_eV": {"Ir 4f7/2": {"r²SCAN": 60.81, "RPBE": 60.81, "PBEsol": 60.81}}, "clean_face's_work_function_eV": {"r²SCAN": 5.71, "RPBE": 5.47, "PBEsol": 5.73}, "work_function_with_the_species_in_r²SCAN_eV": 3.69}, "lines": [{"line": "Ru 3d5/2", "atom": "Ru1", "which_is": "Ru in RuCp2, bonded to H and 10 C", "atoms_like_it_with_itself": 1, "bond_lengths_ang": {"H": [1.8], "C": "2.17 to 2.21"}, "height_over_the_clean_face's_outermost_heavy_atom_ang": 2.7, "binding_energy_eV": {"r²SCAN": 280.8, "RPBE": 280.77, "PBEsol": 280.67}, "shifts": [{"from": "free RuCp2's Ru bonded to 10 C", "eV": {"r²SCAN": 0.75, "RPBE": 0.58, "PBEsol": 0.69}, "initial-state_part_in_r²SCAN_eV": 2.7, "final-state_part_in_r²SCAN_eV": -1.95}], "in_r²SCAN": {"bader_charge_without_and_with_the_hole_e": [0.65, 0.36], "species'_gain_of_bader_electrons_with_the_hole": 0.7, "correction_for_the_hole's_images_already_included_eV": -0.05}}, {"line": "C 1s", "atom": "C2", "which_is": "C in RuCp2, bonded to H, 2 C and Ru, and to Ir of the surface", "atoms_like_it_with_itself": 1, "bond_lengths_ang": {"H": [1.29], "C": [1.47, 1.47], "Ru": [2.19], "surface Ir": [2.1]}, "height_over_the_clean_face's_outermost_heavy_atom_ang": 1.0, "binding_energy_eV": {"r²SCAN": 284.98, "RPBE": 285.06, "PBEsol": 285.13}, "shifts": [{"from": "free RuCp2's C bonded to H, 2 C and Ru", "eV": {"r²SCAN": 0.61, "RPBE": 0.51, "PBEsol": 0.64}, "initial-state_part_in_r²SCAN_eV": 2.78, "final-state_part_in_r²SCAN_eV": -2.17}], "in_r²SCAN": {"bader_charge_without_and_with_the_hole_e": [-0.15, -1.02], "species'_gain_of_bader_electrons_with_the_hole": 0.65, "correction_for_the_hole's_images_already_included_eV": -0.05}}, {"line": "C 1s", "atom": "C3", "which_is": "C in RuCp2, bonded to H, 2 C and Ru", "atoms_like_it_with_itself": 9, "bond_lengths_ang": {"H": [1.08], "C": [1.42, 1.43], "Ru": [2.21]}, "height_over_the_clean_face's_outermost_heavy_atom_ang": 3.6, "doubt": "With a hole in every cell the work function is under 2 eV, so the species probably draws too many electrons. In one such test, putting the holes twice as far apart cut those by 30%, and the line by 0.11 eV.", "binding_energy_eV": {"r²SCAN": 285.17, "RPBE": 285.21, "PBEsol": 285.22}, "shifts": [{"from": "free RuCp2's C bonded to H, 2 C and Ru", "eV": {"r²SCAN": 0.8, "RPBE": 0.66, "PBEsol": 0.73}, "initial-state_part_in_r²SCAN_eV": 2.25, "final-state_part_in_r²SCAN_eV": -1.45}], "in_r²SCAN": {"bader_charge_without_and_with_the_hole_e": [-0.03, -1.25], "species'_gain_of_bader_electrons_with_the_hole": 0.57, "range_of_the_like_atoms'_initial-state_shifts_from_this_one_eV": [-0.17, 0.11], "correction_for_the_hole's_images_already_included_eV": -0.14}}, {"line": "Ir 4f7/2", "atom": "Ir4", "which_is": "surface Ir bonded to 9 Ir, and to C of the species", "atoms_like_it_with_itself": 1, "bond_lengths_ang": {"Ir": "2.72 to 2.78", "species C": [2.1]}, "height_over_the_clean_face's_outermost_heavy_atom_ang": -1.1, "binding_energy_eV": {"r²SCAN": 60.48, "RPBE": 60.49, "PBEsol": 60.49}, "shifts": [{"from": "the substrate's own line", "eV": {"r²SCAN": -0.33, "RPBE": -0.32, "PBEsol": -0.32}, "initial-state_part_in_r²SCAN_eV": -0.52, "final-state_part_in_r²SCAN_eV": 0.19}], "in_r²SCAN": {"bader_charge_without_and_with_the_hole_e": [0.07, -0.09], "correction_for_the_hole's_images_already_included_eV": 0.0}}], "agreement_of_the_functionals": {"shifts_whose_sign_they_agree_on": 4, "shifts_whose_sign_they_disagree_on": 0, "their_mean_span": "0.11 eV, or 18% of the shifts' mean size"}, "clean_face's_top_atoms'_binding_energies_in_r²SCAN_eV": ["Ir bonded to O and 9 Ir, 1.2 Å deep: 60.71", "Ir bonded to 9 Ir, 1.3 Å deep: 60.08", "Ir bonded to 12 Ir, 3.4 Å deep: 60.88"], "structure": {"about": "In Å, with z along the outward normal. The atoms with lines are numbered, and the rest of the species and the slab's nearest atoms follow.", "cell_ang": [[10.844, 0.0, 0.0], [-5.422, 9.391, 0.0], [0.0, 0.0, 24.0]], "atoms": ["Ru1 0.00 0.00 0.00", "C2 -1.18 0.59 -1.75", "C3 0.91 -1.82 0.86", "Ir4 -1.07 0.52 -3.85", "C 0.94 -0.77 1.82", "C 1.74 0.30 1.29", "C 2.18 -0.09 0.00", "C 1.67 -1.40 -0.26", "H 0.39 -2.76 0.95", "H 0.45 -0.78 2.78", "H 1.94 1.24 1.78", "H 2.78 0.50 -0.68", "H 1.82 -1.96 -1.18", "C -1.48 1.59 0.36", "C -2.15 0.33 0.38", "C -1.97 -0.29 -0.88", "C -0.88 1.76 -0.91", "H -1.43 2.29 1.18", "H -2.69 -0.09 1.21", "H -2.34 -1.26 -1.16", "H -0.04 -0.02 -1.80", "H -0.28 2.61 -1.22", "O -1.06 -2.62 -2.70", "O 1.66 2.09 -2.70", "Ir -3.78 0.45 -3.93", "Ir -2.36 2.91 -3.93", "Ir -2.47 -1.81 -3.94", "Ir 0.35 -1.81 -3.93", "Ir 0.26 2.90 -3.94", "Ir 1.67 0.46 -3.93", "Ir -2.40 1.29 -6.15", "Ir -1.05 -1.04 -6.15", "Ir 0.29 1.29 -6.15", "Ir 2.96 -1.80 -3.92", "O 4.37 -2.61 -2.69", "O -3.77 2.08 -2.70", "Ir -3.77 5.21 -3.99"]}, "run_times": ["the ground state of a slab in VASP, in PBEsol and then RPBE and then r²SCAN (89 atoms): 2,918 s on 16 vCPUs (Intel Xeon).", "a core hole of a slab in VASP, in PBEsol and then RPBE and then r²SCAN, 4 runs (89 atoms): 1,836 to 2,564 s each on 16 vCPUs (AMD EPYC, Intel Xeon)."]}